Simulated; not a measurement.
{"formula": "SrBi2Ta2O9", "space_group": "Cmc2_1", "property": "a dopant's or impurity's charge states, levels and formation energy", "of": {"defect": "Hf on Sr's site"}, "series": ["Guests on Sr's site in SrBi2Ta2O9 (Cmc2_1)", "Hf on Sr's site in different crystals"], "results": {"r²SCAN": {"method": {"name": "r²SCAN supercell at one k-point, searched from several starting structures in PBEsol, corrected for its size, and set against HSE06's band edges, with the energies of the states that are stable or nearly so from a larger supercell of 252 atoms", "program": "VASP 6.6.1 for the supercells and the alignment of the band edges, and our DFT code for the host's permittivities, gap in HSE06 and competing phases, with our own scripts for the search, the relaxations and the size correction", "known_error": "As it's run here, against 33 measured levels of 4d and 5d metals on a site (21 in Si or Ge), this method was 0.18 eV off on average, or 14% of the gap (35% at worst), and mostly too high, where guessing mid-gap is 26% off. Any that it didn't find in the gap (5) count as at its edge. That passed our mark. The tests of the method as it's run here weren't blind: the calculation, and our rules for which values count, were refined after results on those cases had been seen, though nothing was fitted to them. Formation energies were checked only for 8 interstitial 3d metals in Si, and were 0.43 eV (16%) from measured ones on average, and mostly too low.", "formation_energies": "They are VASP's, all raised by 0.18 eV, which is our DFT code's difference from it on single points at a charge of +2, each with its own elements. That is because VASP's PAW files here are lighter."}, "values": {"host_band_gap_in_HSE06_eV": 3.77, "stable_charges": [2, 1, 0], "further_charges_may_be_stable": true, "transition_levels": [{"charges": "+2/+1", "rests_on": "a hydrogen-like model with r²SCAN's band mass", "above_valence_band_eV": 3.76, "below_conduction_band_eV": 0.0, "kind": "shallow donor"}, {"charges": "+1/0", "rests_on": "a hydrogen-like model with r²SCAN's band mass", "above_valence_band_eV": 3.77, "below_conduction_band_eV": 0.0, "kind": "shallow donor"}], "formation_energy_with_fermi_level_at_valence_band_top_eV": {"+2": -3.59, "+1": 0.17, "0": 3.94}, "formation_energy_with_fermi_level_in_mid_gap_eV": 0.18, "growth_for_these_energies": {"favours_the_defect": "most", "chemical_potentials_from_elements_at_0_K_eV": {"Hf": -6.91, "Sr": -5.01}, "in_equilibrium_with": ["elemental Bi", "solid BiTaO₄ from the Materials Project", "solid SrTa₂O₆ from the Materials Project", "solid HfO₂ from the Materials Project"]}}, "bader_charges": {"method": "Bader's partition of r²SCAN's density in our DFT code, on VASP's structures and spins, in units of e. They are usually much smaller than formal charges.", "by_the_cell's_charge": {"+2": {"guest": 2.73, "atom_that_it_replaces": 1.63, "nearest_neighbours": [{"element": "O", "count": 6, "mean_charge": -1.35, "in_the_perfect_crystal": -1.35}]}}}, "second_code": {"method": "Our DFT code repeated the stable states in r²SCAN as single points on VASP's structures and spins, with its own PAW files and its own energies of the elements. It then searched each for a lower electronic state, with the spin free and the atoms held. The structures, the band edges, any change in a larger supercell and any hydrogen-like estimate are taken from the first calculation, so those aren't checked.", "formation_energy_from_the_elements_in_mid_gap": {"VASP_eV": -1.9, "dft_eV": -1.72, "difference_as_percent": 9.5}, "search_by_charge": {"+2": "It found no state more than 0.05 eV lower."}}}, "HSE06": {"method": {"name": "HSE06 supercell at one k-point, with the atoms relaxed from where r²SCAN left them after a search in PBEsol, and corrected for its size, with r²SCAN's changes of energy in a larger supercell of 252 atoms", "program": "Our DFT code, after the semilocal runs in VASP 6.6.1, with our own scripts for the search, the relaxations and the size correction", "known_error": "As it's run here, against 33 measured levels of 4d and 5d metals on a site (21 in Si or Ge), this method was 0.12 eV off on average, or 10% of the gap (32% at worst), and mostly too high, where guessing mid-gap is 26% off. Any that it didn't find in the gap (6) count as at its edge. That passed our mark. The tests of the method as it's run here weren't blind: the calculation, and our rules for which values count, were refined after results on those cases had been seen, though nothing was fitted to them."}, "values": {"host_band_gap_eV": 3.76, "stable_charges": [2, 1, 0], "further_charges_may_be_stable": true, "transition_levels": [{"charges": "+2/+1", "rests_on": "a hydrogen-like model with r²SCAN's band mass", "above_valence_band_eV": 3.76, "below_conduction_band_eV": 0.0, "kind": "shallow donor"}, {"charges": "+1/0", "rests_on": "a hydrogen-like model with r²SCAN's band mass", "above_valence_band_eV": 3.76, "below_conduction_band_eV": 0.0, "kind": "shallow donor"}]}}, "DD-RSH-CAM": {"method": {"name": "DD-RSH-CAM supercell at one k-point, with the atoms relaxed from where r²SCAN left them after a search in PBEsol, and corrected for its size, with r²SCAN's changes of energy in a larger supercell of 252 atoms", "program": "Our DFT code, after the semilocal runs in VASP 6.6.1, with our own scripts for the search, the relaxations and the size correction", "known_error": "As it's run here, against 31 measured levels of 4d and 5d metals on a site (21 in Si or Ge), this method was 0.17 eV off on average, or 13% of the gap (32% at worst), and mostly too high, where guessing mid-gap is 25% off. Any that it didn't find in the gap (6) count as at its edge. That passed our mark. It gave no value for 2 more. The tests of the method as it's run here weren't blind: the calculation, and our rules for which values count, were refined after results on those cases had been seen, though nothing was fitted to them."}, "values": {"host_band_gap_eV": 4.43, "stable_charges": [2, 1, 0], "further_charges_may_be_stable": true, "transition_levels": [{"charges": "+2/+1", "rests_on": "a hydrogen-like model with r²SCAN's band mass", "above_valence_band_eV": 4.43, "below_conduction_band_eV": 0.0, "kind": "shallow donor"}, {"charges": "+1/0", "rests_on": "a hydrogen-like model with r²SCAN's band mass", "above_valence_band_eV": 4.43, "below_conduction_band_eV": 0.0, "kind": "shallow donor"}]}}}, "agreement": "The functionals r²SCAN, HSE06 and DD-RSH-CAM agree that this defect can turn positive (a donor level), and that it is stable at a charge of +2, +1 and 0. A level counts here however deep it is, and needn't dope the crystal. Further charges may be stable in each. Of the levels that can be compared, (+2/+1) differs most: r²SCAN, HSE06 and DD-RSH-CAM make it shallow by the same hydrogen-like model, and differ by under 1% of the gap. These results aren't independent: the hybrids start from r²SCAN's structures and spins, or from each other's, and try no other charge, and r²SCAN takes HSE06's band edges.", "formation_energy_from_the_elements_in_mid_gap": {"about": "The guest comes from its element at 0 K, and any atom that it replaces returns to its own, so no compound limits their chemical potentials. The Fermi level is in the middle of HSE06's gap, and each method has its own lowest charge there. The elements have r²SCAN's structures and magnetic orders in each method, but for weak moments and moves worth under 0.05 eV, and any change that r²SCAN found in a larger supercell is added in each. Unless it's noted otherwise, the r²SCAN and rev-vdW-DF2 values are VASP's, shifted by our DFT code's difference from it on single points in r²SCAN. The HSE06 value comes from the same code and supercells as its levels, with no dispersion forces. The rev-vdW-DF2 value comes from single points in VASP on r²SCAN's structures and spins, at each charge within 0.5 eV of the lowest in r²SCAN. HSE06's and rev-vdW-DF2's formation energies haven't been checked against measurements. HSE06's value rests on elemental Hf, and a hybrid is poorly suited to a metal with partly filled d bands.", "r²SCAN": {"program": "VASP, shifted towards our DFT code", "charge": 2, "energy_eV": -1.72}, "HSE06": {"program": "our DFT code", "charge": 2, "energy_eV": -1.82, "by_charge_with_fermi_level_at_valence_band_top_eV": {"+2": -5.58}}, "rev-vdW-DF2": {"program": "VASP, shifted towards our DFT code", "charge": 2, "energy_eV": -1.53}, "agreement": {"on_the_sign": "they agree", "spread_eV": 0.29, "spread_as_percent_of_the_mean_size": 17}}, "explaining_quantities": {"about": "These are for the first supercell, and the charges that came out stable, except those whose energy is only an estimate. Each functional relaxes from the last one's structure, and stops once it's predicted to gain under 8 meV more (16 in r²SCAN, after its first step), so distances may be a few hundredths of an Å off its own minimum, or still the last one's. One k-point can split bonds that should be equal, by as much as 6% for a soft centre in a narrow gap, and so a splitting of that size doesn't show a real distortion. A guest's move off its site may be false too. Orbitals are Kohn–Sham ones at the supercell's one k-point, which misses the band edges, and count from that functional's own valence-band top with no correction for the cell's charge, so they aren't transition levels. The nearest atoms needn't all be bonded.", "host_band_edges_on_r²SCAN's_structure_with_the_mean_potentials_aligned": {"r²SCAN": {"valence_band_top_eV": 0.0, "conduction_band_bottom_eV": 2.92}, "HSE06": {"valence_band_top_eV": -0.57, "conduction_band_bottom_eV": 3.2}}, "host_static_permittivity_in_r²SCAN_principal_values": [65.8, 75.7, 85.4], "r²SCAN": {"moments_and_shares": "within VASP's atomic spheres", "nearest_atoms_of_the_replaced_atom_Å": {"O": [2.52, 2.58, 2.58, 2.61, 2.61, 2.7, 2.78, 2.78, 2.88, 3.0, 3.0, 3.03]}, "by_charge": {"+2": {"nearest_atoms_Å": {"O": [2.1, 2.14, 2.2, 2.2, 2.24, 2.25, 2.64, 2.68, 2.99, 3.31], "Ta": [3.24, 3.25]}, "guest_off_its_site_Å": 0.33, "largest_move_of_a_host_atom_Å": 0.59, "the_cell's_moment_μB": 0, "highest_filled_orbital": {"eV": -0.02, "percent_on_the_guest": 0}, "lowest_empty_orbital": {"eV": 3.31, "percent_on_the_guest": 0}}}}, "HSE06": {"moments_and_shares": "Hirshfeld's and Voronoi's, in our DFT code", "nearest_atoms_of_the_replaced_atom_Å": {"O": [2.52, 2.58, 2.58, 2.59, 2.6, 2.69, 2.78, 2.78, 2.88, 2.96, 2.96, 3.04]}, "by_charge": {"+2": {"nearest_atoms_Å": {"O": [2.11, 2.16, 2.2, 2.2, 2.26, 2.26, 2.64, 2.68, 3.0, 3.3], "Ta": [3.25, 3.26]}, "guest_off_its_site_Å": 0.32, "largest_move_of_a_host_atom_Å": 0.57, "the_cell's_moment_μB": 0, "highest_filled_orbital": {"eV": 0.01, "percent_on_the_guest": 0}, "lowest_empty_orbital": {"eV": 4.21, "percent_on_the_guest": 0}}}}, "DD-RSH-CAM": {"moments_and_shares": "Hirshfeld's and Voronoi's, in our DFT code", "nearest_atoms_of_the_replaced_atom_Å": {"O": [2.53, 2.58, 2.58, 2.59, 2.59, 2.7, 2.78, 2.78, 2.88, 2.91, 2.91, 3.03]}, "by_charge": {"+2": {"nearest_atoms_Å": {"O": [2.12, 2.16, 2.18, 2.18, 2.26, 2.27, 2.64, 2.67, 2.99, 3.3], "Ta": [3.24, 3.25]}, "guest_off_its_site_Å": 0.32, "largest_move_of_a_host_atom_Å": 0.57, "the_cell's_moment_μB": 0, "highest_filled_orbital": {"eV": 0.0, "percent_on_the_guest": 0}, "lowest_empty_orbital": {"eV": 4.89, "percent_on_the_guest": 0}}}}}, "structure": {"host": {"relaxed_in": "r²SCAN", "relaxed_by": "our DFT code", "cell": {"a": 25.143, "b": 5.553, "c": 5.558}, "sites": [["Sr", "4a", 0, 0.2478, 0], ["Bi", "8b", 0.1999, 0.2819, 0.0875], ["Ta", "8b", 0.0833, 0.2521, 0.4973], ["O", "4a", 0, 0.2068, 0.4833], ["O", "8b", 0.0675, 0.4914, 0.7453], ["O", "8b", 0.0836, 0.0127, 0.2263], ["O", "8b", 0.1567, 0.317, 0.4776], ["O", "8b", 0.2503, 0.0204, 0.2961]], "starting_structure": "a measured one from the Crystallography Open Database"}, "defect_in_r²SCAN": {"supercell_vectors_Å": [[0.0, 0.0, -11.117], [0.0, 11.105, -5.558], [12.571, -2.776, 0.0]], "the_16_nearest_atoms_from_the_guest_by_charge_Å": {"+2": [["O", 0.01, -2.05, -0.43], ["O", 0.01, -0.47, 2.09], ["O", -1.47, 1.27, 1.03], ["O", 1.48, 1.27, 1.03], ["O", -1.43, 0.9, -1.47], ["O", 1.44, 0.9, -1.47], ["O", -2.18, -1.27, 0.79], ["O", 2.21, -1.28, 0.81], ["O", 0.01, 2.96, -0.47], ["Ta", -2.12, -0.1, 2.45], ["Ta", 2.13, -0.1, 2.45], ["O", 0.01, -0.44, -3.28], ["Ta", -2.05, 2.68, -0.33], ["Ta", 2.06, 2.67, -0.33], ["O", -2.25, -1.75, -2.0], ["O", 2.26, -1.76, -2.0]]}}}, "notes": {"on all the methods": ["Charges from +2 to 0 were calculated, in a supercell of 112 atoms whose images lie 11.1 Å apart. There, at one mean-value k-point, away from Γ, VASP relaxed 31 defect structures with PBEsol, and then, with r²SCAN, the best at each charge that the defect held. A relaxation stops, often at its first step in the second functional, once it is predicted to gain under 4 meV more in the first or 8 meV in the second (16 after its first step), and that gain is counted. One that runs out of steps may have up to 50 meV left. The size correction (after Kumagai and Oba) uses a static permittivity of 66 to 85 by axis. Of the structures in PBEsol, 12 began from random distortions, at a charge of +2. Where PBEsol left other forms near the best there, the lowest few were relaxed in r²SCAN too. That stage found no clearly lower state that is counted. Since the first supercell's size can decide between close structures, one more of them, at a charge of +2, was relaxed in r²SCAN in a larger one too. No clearly lower state came of that.", "Only the nearest neighbours are listed, so longer bonds may be left out.", "Every value leaves out spin–orbit coupling, which in r²SCAN narrows the host's gap by 0.02 eV (1%). It is strong in the 5d shell of Hf, so any level or spin that involves that shell is less sure.", "The host was relaxed with its symmetry kept. On a coarser k-mesh that both codes took, VASP's gap with the supercell's PAW files differs from our DFT code's in HSE06 by −0.061 eV (−1.6%), and in DD-RSH-CAM by −0.062 eV (−1.4%). The conduction-band bottom is set by our DFT code's gap, so depths below it from VASP's cells would change by as much against VASP's own.", "DD-RSH-CAM's share of exact exchange comes from the electronic permittivity in r²SCAN, and wasn't made self-consistent. Fitted to the screening in the random-phase approximation on r²SCAN's bands, its inverse range is 1.40 Å⁻¹.", "The search can still miss a lower structure. In 91 settled defects of a random sample, twelve further random starting structures at each charge that they held lowered the least energy at some Fermi level by over 0.1 eV in 11, in r²SCAN's first supercell. The median of those falls was 0.4 eV (17% of the gap), and the largest 1.9 eV. Counting unstable charges too, 27 of 424 states fell by over 0.1 eV. This record's values include no such further random structures.", "To scale any error here, 0.1 eV is 2.7% of this crystal's gap in HSE06. The tests and other runs of ours that the methods' notes cite mostly used earlier builds of the programs."], "on r²SCAN": ["Aligned by the mean electrostatic potential, HSE06's valence-band top lies 0.57 eV below r²SCAN's, and its conduction-band bottom 0.28 eV above r²SCAN's, whose gap is 2.92 eV with the supercell's settings. Unless it is said below, a deep level stays put while those edges move, so its depth changes by that edge's shift.", "With r²SCAN, VASP also relaxed the states that are stable or nearly so in a larger supercell, of 252 atoms whose images lie 15.1 Å apart, and corrected them likewise. That changed their energies by −0.08 eV at +2. The results include those changes, while the structures are the first cell's. Any other charge takes the change of the nearest one that was repeated. Counting from the valence-band top, the first cell alone gave (+2/+1) shallow, under 0.01 eV from the conduction-band bottom by a hydrogen-like model; (+1/0) shallow, under 0.01 eV from the conduction-band bottom by a hydrogen-like model.", "The level (+2/+1) is shallow: no deeper state of its electron was found by a search that began in PBEsol, and a hydrogen-like model with a calculated band mass of 0.54 free-electron masses binds it by under 0.01 eV. The level (+1/0) is shallow: no deeper state of its electron was found by a search that began in PBEsol, and a hydrogen-like model with a calculated band mass of 0.54 free-electron masses binds it by under 0.01 eV.", "At a charge of +2, it has 9 O at 2.10 to 2.99 Å, where Sr had 12 O at 2.53 to 3.03 Å (of which 3 O are now 3.31 to 3.49 Å away), and lies 0.3 Å off the site.", "Where Hf has a partly filled d or f shell, its levels are less sure, since r²SCAN misplaces such a shell. No run was made at a negative charge, since the search stops where PBEsol shows no level of the defect's own for more electrons, so such a state isn't ruled out.", "O₂ is taken as no richer than at 1000 K and 1 bar, and all else is at 0 K. With the Fermi level less than 1.79 eV above the valence-band top its energy is below zero, so it would form until it had pushed the Fermi level back.", "In such a compound of Bi and Ta, HSE06's gap may be too wide as well as too narrow, and the levels' depths err with it. The edges' error also passes into the formation energies of charged states, and of those with a shallow or localised carrier.", "The chemical potentials rest on energies at 0 K in r²SCAN, by our DFT code, of the elements, the host and any competing phases, each relaxed within its symmetry and searched for lower magnetic states in small cells. Those phases were picked from lists of known and predicted crystals by earlier calculations and learned potentials' estimates, so one may have been missed. Unmeasured cells that seem to be only the host with a little of the guest weren't counted."], "on HSE06": ["Our DFT code then relaxed the perfect cell and two of the defect's structures in HSE06, on the same lattice. The perfect cell's atoms moved by up to 0.07 Å, which gained 0.29 eV, and the defect's structures were given the same moves beforehand. The valence-band top and the gap of 3.76 eV are HSE06's by our DFT code for the crystal's own cell, whose atoms were relaxed likewise, but on a k-mesh and with its symmetry kept. That narrowed the gap by 0.01 eV.", "At each structure's end our DFT code searched for a lower electronic state, with the net spin free. The atoms were held in that search, so it can miss a state that is lower only once they have moved. For the states that count it found none more than 0.03 eV lower.", "With r²SCAN, VASP also relaxed the states that are stable or nearly so in a larger supercell, of 252 atoms whose images lie 15.1 Å apart, and corrected them likewise. That changed their energies by −0.08 eV at +2. HSE06 wasn't run in that cell, and its energies at those charges are given the same changes. Any other charge takes the change of the nearest one that was repeated.", "As the Fermi level rises through the gap, the defect's charge goes from +2 to +1, then 0. (+2/+1) is shallow: no deeper state of its electron was found, and a hydrogen-like model with a calculated band mass of 0.54 free-electron masses binds it by under 0.01 eV. (+1/0) is shallow: no deeper state of its electron was found, and a hydrogen-like model with a calculated band mass of 0.54 free-electron masses binds it by under 0.01 eV. No negative state was found to be stable in the gap.", "Counting from the valence-band top, the study from r²SCAN's energies, in HSE06's gap of 3.77 eV on r²SCAN's structure, has (+2/+1) shallow, under 0.01 eV from the conduction-band bottom by a hydrogen-like model; (+1/0) shallow, under 0.01 eV from the conduction-band bottom by a hydrogen-like model.", "At a charge of +2, it has 9 O at 2.11 to 3.00 Å, where Sr had 12 O at 2.52 to 3.04 Å (of which 3 O are now 3.30 to 3.45 Å away), and lies 0.3 Å off the site.", "In HSE06 some of the charge is in a band at a charge of +1, so that state is left out.", "The defect's own relaxation in HSE06 gained 0.02 eV at +2.", "Where Hf has a partly filled d or f shell, its levels are less sure, since its starting structures and spins come from semilocal functionals, and a hybrid too can misplace such a shell. No run was made at a negative charge, since the search stops where PBEsol shows no level of the defect's own for more electrons, so such a state isn't ruled out.", "These further numbers aren't settled. A state at a charge of +1 isn't counted, since some of the charge is in a band. If it is counted, then by HSE06's own states, at +2 and +1, (+2/+1) lies 0.17 eV inside the conduction band. The energy of so spread an electron depends on the cell. At its one k-point, the perfect crystal's lowest empty level lies 0.36 eV above the conduction-band bottom, and the electron gains up to 0.08 eV by exchange with itself.", "A shallow level's depth isn't the hybrid's own, since the model takes the mass and permittivity that the study in r²SCAN used. In such a compound of Bi and Ta, HSE06's gap may be too wide as well as too narrow, and the levels' depths err with it."], "on DD-RSH-CAM": ["Our DFT code then relaxed the perfect cell and two of the defect's structures in DD-RSH-CAM, on the same lattice. The perfect cell's atoms moved by up to 0.13 Å, which gained 1.06 eV, and the defect's structures were given the same moves beforehand. The valence-band top and the gap of 4.43 eV are DD-RSH-CAM's by our DFT code for the crystal's own cell, whose atoms were relaxed likewise, but on a k-mesh and with its symmetry kept. That narrowed the gap by 0.03 eV. DD-RSH-CAM's share of exact exchange falls from 100% at short range to 19% at long range, which is the inverse of the crystal's electronic permittivity, and is half way between at 0.3 Å. Where a band edge is made of d levels whose shell isn't full, DD-RSH-CAM's gap can be far too wide: by 1 to 3 eV in the monoxides from MnO to NiO (Liu et al., 2020, J. Phys.: Condens. Matter 32, 015502). In our tests it is 0.7 eV too wide in TiO₂, whose shell is empty, and in LiCoO₂, whose cobalt has no moment, it is 6.5 eV where HSE06 gives 4.2.", "At each structure's end our DFT code searched for a lower electronic state, with the net spin free. The atoms were held in that search, so it can miss a state that is lower only once they have moved. For the states that count it found none more than 0.03 eV lower.", "With r²SCAN, VASP also relaxed the states that are stable or nearly so in a larger supercell, of 252 atoms whose images lie 15.1 Å apart, and corrected them likewise. That changed their energies by −0.08 eV at +2. DD-RSH-CAM wasn't run in that cell, and its energies at those charges are given the same changes. Any other charge takes the change of the nearest one that was repeated.", "As the Fermi level rises through the gap, the defect's charge goes from +2 to +1, then 0. (+2/+1) is shallow: no deeper state of its electron was found, and a hydrogen-like model with a calculated band mass of 0.54 free-electron masses binds it by under 0.01 eV. (+1/0) is shallow: no deeper state of its electron was found, and a hydrogen-like model with a calculated band mass of 0.54 free-electron masses binds it by under 0.01 eV. No negative state was found to be stable in the gap.", "Counting from the valence-band top, the study from r²SCAN's energies, in HSE06's gap of 3.8 eV, has (+2/+1) shallow, under 0.01 eV from the conduction-band bottom by a hydrogen-like model; (+1/0) shallow, under 0.01 eV from the conduction-band bottom by a hydrogen-like model.", "At a charge of +2, it has 9 O at 2.12 to 2.99 Å, where Sr had 12 O at 2.53 to 3.03 Å (of which 3 O are now 3.30 to 3.40 Å away), and lies 0.3 Å off the site.", "In DD-RSH-CAM some of the charge is in a band at a charge of +1, so that state is left out.", "The defect's own relaxation in DD-RSH-CAM gained 0.04 eV at +2.", "Where Hf has a partly filled d or f shell, its levels are less sure, since its starting structures and spins come from semilocal functionals, and a hybrid too can misplace such a shell. No run was made at a negative charge, since the search stops where PBEsol shows no level of the defect's own for more electrons, so such a state isn't ruled out.", "These further numbers aren't settled. A state at a charge of +1 isn't counted, since some of the charge is in a band. If it is counted, then by DD-RSH-CAM's own states, at +2 and +1, (+2/+1) lies 0.07 eV below the conduction-band bottom. The energy of so spread an electron depends on the cell. At its one k-point, the perfect crystal's lowest empty level lies 0.37 eV above the conduction-band bottom, and the electron gains up to 0.30 eV by exchange with itself.", "A shallow level's depth isn't the hybrid's own, since the model takes the mass and permittivity that the study in r²SCAN used."]}, "run_times": ["HSE06 single point, with a search for lower states, in our DFT code (112 atoms): 852 s on 8 vCPUs (AMD EPYC).", "HSE06 relaxation, with a search for lower states, in our DFT code, 3 runs (112 atoms): 1,200 to 11,419 s each on 8 vCPUs (AMD EPYC, Intel Xeon).", "HSE06 band edges of the host in our DFT code (28 atoms): 61 s on 16 vCPUs (AMD EPYC).", "HSE06 relaxation of the host's own cell in our DFT code (28 atoms): 318 s on 8 vCPUs (AMD EPYC).", "HSE06 band edges of the host in our DFT code (28 atoms): 111 s on 8 vCPUs (AMD EPYC).", "DD-RSH-CAM single point, with a search for lower states, in our DFT code (112 atoms): 1,713 s on 8 vCPUs (AMD EPYC).", "DD-RSH-CAM relaxation, with a search for lower states, in our DFT code, 3 runs (112 atoms): 2,359 to 22,692 s each on 8 vCPUs (AMD EPYC, Intel Xeon).", "DD-RSH-CAM band edges of the host in our DFT code (28 atoms): 129 s on 16 vCPUs (AMD EPYC).", "DD-RSH-CAM relaxation of the host's own cell in our DFT code (28 atoms): 524 s on 8 vCPUs (AMD EPYC).", "DD-RSH-CAM band edges of the host in our DFT code (28 atoms): 783 s on 8 vCPUs (Intel Xeon).", "HSE06 single point of a reference in our DFT code, 2 runs (1 to 2 atoms): 17 to 61 s each on 8 vCPUs (AMD EPYC).", "r²SCAN single point, with a search for lower states, in our DFT code, 2 runs (112 atoms): 195 to 312 s each on 8 vCPUs (AMD EPYC, Intel Xeon).", "r²SCAN single point of a reference in our DFT code, 2 runs (1 to 2 atoms): 3 to 7 s each on 8 vCPUs (AMD EPYC)."]}